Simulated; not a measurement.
{"series": "Permittivity and gap: perovskite SrTiO₃ with n times 1 Zn for Ti and 2 La for Sr, in the lowest arrangement found, stress-free", "what_changes": "the share", "about": "These values are gathered from the members' own records, and the series may have further members that aren't given here. A pair of members is compared in the methods that have both. The methods disagree on it if two put it in opposite orders, each by more than any stated margin, and it's otherwise too close to tell if one is within that margin. Signs are counted likewise. A percentage is null where the mean size is within the margin. Agreement between methods doesn't show that they're right.", "quantities": [{"quantity": "1000 over the mean static permittivity", "methods_and_checks": [{"for": ["n = 0"], "about": "DFT in VASP at 0 K, in small ordered cells, from structures that the learned potential PET-MAD proposed. Each functional has its own relaxations. A ferroelectric cell's permittivity is that of one frozen domain. So a dopant or strain that makes it more polar can lower it here, and yet raise it at room temperature, by bringing the Curie point nearer. No such permittivity has a check against measurements. Of the checks against measurements that bear on such cells, r²SCAN+rVV10 passed 2 and missed 2, as the members' records say. Undoped SrTiO₃ is slightly ferroelectric here in r²SCAN+rVV10 and PBEsol, but not in the LDA, so a change that undoes this can raise its permittivity. The real crystal isn't polar even when cold, because of its ions' quantum motion, which is left out here."}, {"for": ["n = 1 in 8 formula units, Sr₆La₂Ti₇ZnO₂₄", "n = 1 in 4 formula units, Sr₂La₂Ti₃ZnO₁₂"], "about": "DFT in VASP at 0 K, in small ordered cells, from structures that the learned potential PET-MAD proposed. Each functional has its own relaxations. A ferroelectric cell's permittivity is that of one frozen domain. So a dopant or strain that makes it more polar can lower it here, and yet raise it at room temperature, by bringing the Curie point nearer. No such permittivity has a check against measurements. Of the checks against measurements that bear on such cells, r²SCAN+rVV10 passed 2 and missed 3, as the members' records say. It missed the check of changes with doping and alloying. A doped cell is one arrangement in one shape of cell, either of which can decide the sign of a change. Undoped SrTiO₃ is slightly ferroelectric here in r²SCAN+rVV10 and PBEsol, but not in the LDA, so a change that undoes this can raise its permittivity. The real crystal isn't polar even when cold, because of its ions' quantum motion, which is left out here."}], "members": [{"member": "n = 0", "note": "By formal charges, its ions' shifts give a polarisation in µC/cm² of 8.6 in r²SCAN+rVV10, 13.5 in PBEsol and 0 in the LDA. Its own record lists a doubt.", "r²SCAN+rVV10": 1.5, "PBEsol": 3.1, "LDA": 1.5}, {"member": "n = 1 in 8 formula units, Sr₆La₂Ti₇ZnO₂₄", "note": "As the cell repeats, its added La and Zn atoms form endless rows of sites under 4 Å apart. By formal charges, its ions' shifts give a polarisation in µC/cm² of 10.6 in r²SCAN+rVV10, 13.5 in PBEsol and 8.7 in the LDA. Its own record lists a doubt.", "r²SCAN+rVV10": 6.7, "PBEsol": 8.5, "LDA": 7.0}, {"member": "n = 1 in 4 formula units, Sr₂La₂Ti₃ZnO₁₂", "note": "As the cell repeats, its added La and Zn atoms form endless sheets of sites under 4 Å apart. By formal charges, its ions' shifts give a polarisation in µC/cm² of 11.9 in r²SCAN+rVV10, 14 in PBEsol and 11 in the LDA. Its own record lists a doubt.", "r²SCAN+rVV10": 11.1, "PBEsol": 11.4, "LDA": 13.6}], "agreement": {"margin": 0.4, "all methods": {"on_each_member's_sign": {"agree": 3, "disagree": 0}, "on_each_pair's_order": {"agree": 3, "disagree": 0}}, "PBEsol against r²SCAN+rVV10": {"on_each_member's_sign": {"agree": 3, "disagree": 0}, "on_each_pair's_order": {"agree": 3, "disagree": 0}, "mean_difference": 1.23, "mean_absolute_difference_as_percent_of_the_mean_size": 19.2, "mean_absolute_difference_in_changes_between_members_as_percent_of_their_mean_size": 15.6}, "LDA against r²SCAN+rVV10": {"on_each_member's_sign": {"agree": 3, "disagree": 0}, "on_each_pair's_order": {"agree": 3, "disagree": 0}, "mean_difference": 0.933, "mean_absolute_difference_as_percent_of_the_mean_size": 14.5, "mean_absolute_difference_in_changes_between_members_as_percent_of_their_mean_size": 26.0}}}, {"quantity": "the permittivity between fields of ±1 MV/cm along the most polarisable axis", "methods_and_checks": [{"for": ["n = 0"], "about": "DFT in VASP at 0 K, in small ordered cells, from structures that the learned potential PET-MAD proposed. Each functional has its own relaxations. Of the checks against measurements that bear on such cells, r²SCAN+rVV10 passed none and missed 1, as the members' records say."}, {"for": ["n = 1 in 8 formula units, Sr₆La₂Ti₇ZnO₂₄", "n = 1 in 4 formula units, Sr₂La₂Ti₃ZnO₁₂"], "about": "DFT in VASP at 0 K, in small ordered cells, from structures that the learned potential PET-MAD proposed. Each functional has its own relaxations. Of the checks against measurements that bear on such cells, r²SCAN+rVV10 passed none and missed 1, as the members' records say. A doped cell is one arrangement in one shape of cell, either of which can decide the sign of a change."}], "members": [{"member": "n = 0", "note": "The field switches it in r²SCAN+rVV10 and PBEsol. Its own record lists a doubt.", "r²SCAN+rVV10": 239.0, "PBEsol": 267.0, "LDA": 195.0}, {"member": "n = 1 in 8 formula units, Sr₆La₂Ti₇ZnO₂₄", "note": "As the cell repeats, its added La and Zn atoms form endless rows of sites under 4 Å apart. The field switches it in r²SCAN+rVV10 and PBEsol. Its own record lists a doubt.", "r²SCAN+rVV10": 179.0, "PBEsol": 182.0, "LDA": 151.0}, {"member": "n = 1 in 4 formula units, Sr₂La₂Ti₃ZnO₁₂", "note": "As the cell repeats, its added La and Zn atoms form endless sheets of sites under 4 Å apart. Its own record lists a doubt.", "r²SCAN+rVV10": 109.0, "PBEsol": 110.0, "LDA": 89.7}], "agreement": {"margin": 5.8, "all methods": {"on_each_member's_sign": {"agree": 3, "disagree": 0}, "on_each_pair's_order": {"agree": 3, "disagree": 0}}, "PBEsol against r²SCAN+rVV10": {"on_each_member's_sign": {"agree": 3, "disagree": 0}, "on_each_pair's_order": {"agree": 3, "disagree": 0}, "mean_difference": 10.7, "mean_absolute_difference_as_percent_of_the_mean_size": 6.1, "mean_absolute_difference_in_changes_between_members_as_percent_of_their_mean_size": 20.8}, "LDA against r²SCAN+rVV10": {"on_each_member's_sign": {"agree": 3, "disagree": 0}, "on_each_pair's_order": {"agree": 3, "disagree": 0}, "mean_difference": -30.4, "mean_absolute_difference_as_percent_of_the_mean_size": 17.3, "mean_absolute_difference_in_changes_between_members_as_percent_of_their_mean_size": 19.0}}}, {"quantity": "the gap, in eV", "methods_and_checks": [{"for": ["n = 0"], "about": "DFT in VASP at 0 K, in small ordered cells, from structures that the learned potential PET-MAD proposed. Each functional has its own relaxations, but for the hybrids and any G₀W₀, which are on the r²SCAN+rVV10 structures. Of the checks against measurements that bear on such cells, HSE06 passed 1 and missed none, as the members' records say."}, {"for": ["n = 1 in 8 formula units, Sr₆La₂Ti₇ZnO₂₄", "n = 1 in 4 formula units, Sr₂La₂Ti₃ZnO₁₂"], "about": "DFT in VASP at 0 K, in small ordered cells, from structures that the learned potential PET-MAD proposed. Each functional has its own relaxations, but for the hybrids and any G₀W₀, which are on the r²SCAN+rVV10 structures. Of the checks against measurements that bear on such cells, HSE06 passed 1 and missed none, as the members' records say. A doped cell is one arrangement in one shape of cell, either of which can decide the sign of a change."}], "members": [{"member": "n = 0", "note": "Its own record lists a doubt.", "r²SCAN+rVV10": 2.38, "PBEsol": 2.12, "LDA": 1.98, "HSE06": 3.49, "dielectric-dependent hybrid": 3.42}, {"member": "n = 1 in 8 formula units, Sr₆La₂Ti₇ZnO₂₄", "note": "As the cell repeats, its added La and Zn atoms form endless rows of sites under 4 Å apart. Its own record lists a doubt.", "r²SCAN+rVV10": 1.94, "PBEsol": 1.68, "LDA": 1.43, "HSE06": 3.23, "dielectric-dependent hybrid": 3.19}, {"member": "n = 1 in 4 formula units, Sr₂La₂Ti₃ZnO₁₂", "note": "As the cell repeats, its added La and Zn atoms form endless sheets of sites under 4 Å apart. Its own record lists a doubt.", "r²SCAN+rVV10": 2.06, "PBEsol": 1.79, "LDA": 1.56, "HSE06": 3.33, "dielectric-dependent hybrid": 3.34}], "agreement": {"margin": 0.02, "all methods": {"on_each_member's_sign": {"agree": 3, "disagree": 0}, "on_each_pair's_order": {"agree": 3, "disagree": 0}}, "PBEsol against r²SCAN+rVV10": {"on_each_member's_sign": {"agree": 3, "disagree": 0}, "on_each_pair's_order": {"agree": 3, "disagree": 0}, "mean_difference": -0.263, "mean_absolute_difference_as_percent_of_the_mean_size": 12.4, "mean_absolute_difference_in_changes_between_members_as_percent_of_their_mean_size": 2.3}, "LDA against r²SCAN+rVV10": {"on_each_member's_sign": {"agree": 3, "disagree": 0}, "on_each_pair's_order": {"agree": 3, "disagree": 0}, "mean_difference": -0.47, "mean_absolute_difference_as_percent_of_the_mean_size": 22.1, "mean_absolute_difference_in_changes_between_members_as_percent_of_their_mean_size": 25.0}, "HSE06 against r²SCAN+rVV10": {"on_each_member's_sign": {"agree": 3, "disagree": 0}, "on_each_pair's_order": {"agree": 3, "disagree": 0}, "mean_difference": 1.22, "mean_absolute_difference_as_percent_of_the_mean_size": 57.5, "mean_absolute_difference_in_changes_between_members_as_percent_of_their_mean_size": 40.9}, "dielectric-dependent hybrid against r²SCAN+rVV10": {"on_each_member's_sign": {"agree": 3, "disagree": 0}, "on_each_pair's_order": {"agree": 3, "disagree": 0}, "mean_difference": 1.19, "mean_absolute_difference_as_percent_of_the_mean_size": 56.0, "mean_absolute_difference_in_changes_between_members_as_percent_of_their_mean_size": 54.5}}}]}